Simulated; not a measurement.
{"series": "Core levels of the products of the adsorption of O3 on β-Si₃N₄(0001)", "what_changes": "how the surface is ended", "about": "These values are gathered from the members' own records, and the series may have further members that aren't given here. A pair of members is compared in the methods that have both. The methods disagree on it if two put it in opposite orders, each by more than any stated margin, and it's otherwise too close to tell if one is within that margin. Signs are counted likewise. A percentage is null where the mean size is within the margin. Agreement between methods doesn't show that they're right.", "quantities": [{"quantity": "O 1s binding energy from the clean face's vacuum level, in eV", "methods_and_checks": ["Plane-wave PAW DFT in VASP 6.6.1, as the difference of total energies with and without a core hole, corrected on a surface for the hole's periodic images. Each functional takes the same structure, which r²SCAN+rVV10 in our DFT code relaxed, mostly from a learned potential's proposal. Each element's binding energies are tied to one measured line, so the functionals' agreement on their size shows little, and it's their changes between members that test them. The runs have a frozen core, and on our test molecules r²SCAN's 2p shifts of Al, Si, P and S were on average 6 to 7% larger than all-electron PySCF's, by up to 0.6 eV, and some metals' were off by as large a share or more. A small shift whose initial- and final-state parts nearly cancel can be off by a larger one. A member with unlike atoms of an element gives the sort that its note names. Unless the quantity names an element, that atom can be of another element from one member to the next, as the one that binds comes first. Outside metals each face has its own zero, its vacuum level, so a change of binding energy between faces includes that of their potentials, and spectra wouldn't show it as it stands. Members can differ in their site and coverage, and their own records have the known errors."], "members": [{"member": "bare β-Si₃N₄(0001)", "note": "1s of O, bonded to 2 Si of the surface; its sort is unchecked against measurements", "r²SCAN": 537.27, "HSE06": 537.25, "PBEsol": 537.31}, {"member": "β-Si₃N₄(0001) with 6.0 Si–H and 6.0 NH per nm²", "note": "1s of O, bonded to Si of the surface; its own record has a doubt; its sort is unchecked against measurements. Its energy was slow to settle, probably as electrons drifted into a level that the hole pulls down, so every functional's value may include some or all of that transfer.", "r²SCAN": 533.3, "HSE06": 533.17, "PBEsol": 533.51}, {"member": "β-Si₃N₄(0001) with 6.0 NH₂ and 6.0 NH per nm²", "note": "1s of O in O2, bonded to O, and to Si of the surface; its own record has a doubt; its sort is unchecked against measurements. Its energy was slow to settle, probably as electrons drifted into a level that the hole pulls down, so every functional's value may include some or all of that transfer.", "r²SCAN": 536.7, "HSE06": 536.62, "PBEsol": 536.84}], "agreement": {"margin": 0.1, "all methods": {"on_each_member's_sign": {"agree": 3, "disagree": 0}, "on_each_pair's_order": {"agree": 3, "disagree": 0}}, "HSE06 against r²SCAN": {"on_each_member's_sign": {"agree": 3, "disagree": 0}, "on_each_pair's_order": {"agree": 3, "disagree": 0}, "mean_difference": -0.0767, "mean_absolute_difference_as_percent_of_the_mean_size": 0.0, "mean_absolute_difference_in_changes_between_members_as_percent_of_their_mean_size": 2.8}, "PBEsol against r²SCAN": {"on_each_member's_sign": {"agree": 3, "disagree": 0}, "on_each_pair's_order": {"agree": 3, "disagree": 0}, "mean_difference": 0.13, "mean_absolute_difference_as_percent_of_the_mean_size": 0.0, "mean_absolute_difference_in_changes_between_members_as_percent_of_their_mean_size": 4.3}}}, {"quantity": "shift from free O3's O bonded to O, in eV", "methods_and_checks": ["Plane-wave PAW DFT in VASP 6.6.1, as the difference of total energies with and without a core hole, corrected on a surface for the hole's periodic images. Each functional takes the same structure, which r²SCAN+rVV10 in our DFT code relaxed, mostly from a learned potential's proposal. Each element's binding energies are tied to one measured line, so the functionals' agreement on their size shows little, and it's their changes between members that test them. The runs have a frozen core, and on our test molecules r²SCAN's 2p shifts of Al, Si, P and S were on average 6 to 7% larger than all-electron PySCF's, by up to 0.6 eV, and some metals' were off by as large a share or more. A small shift whose initial- and final-state parts nearly cancel can be off by a larger one. A member with unlike atoms of an element gives the sort that its note names. Unless the quantity names an element, that atom can be of another element from one member to the next, as the one that binds comes first. Outside metals each face has its own zero, its vacuum level, so a change of binding energy between faces includes that of their potentials, and spectra wouldn't show it as it stands. Members can differ in their site and coverage, and their own records have the known errors."], "members": [{"member": "bare β-Si₃N₄(0001)", "note": "1s of O, bonded to 2 Si of the surface; counted from free O3's O bonded to O; its sort is unchecked against measurements", "r²SCAN": -4.48, "HSE06": -4.5, "PBEsol": -4.47}, {"member": "β-Si₃N₄(0001) with 6.0 Si–H and 6.0 NH per nm²", "note": "1s of O, bonded to Si of the surface; counted from free O3's O bonded to O; its own record has a doubt; its sort is unchecked against measurements. Its energy was slow to settle, probably as electrons drifted into a level that the hole pulls down, so every functional's value may include some or all of that transfer.", "r²SCAN": -8.45, "HSE06": -8.59, "PBEsol": -8.26}, {"member": "β-Si₃N₄(0001) with 6.0 NH₂ and 6.0 NH per nm²", "note": "1s of O in O2, bonded to O, and to Si of the surface; counted from free O3's O bonded to O; its own record has a doubt; its sort is unchecked against measurements. Its energy was slow to settle, probably as electrons drifted into a level that the hole pulls down, so every functional's value may include some or all of that transfer.", "r²SCAN": -5.05, "HSE06": -5.13, "PBEsol": -4.94}], "agreement": {"margin": 0.1, "all methods": {"on_each_member's_sign": {"agree": 3, "disagree": 0}, "on_each_pair's_order": {"agree": 3, "disagree": 0}}, "HSE06 against r²SCAN": {"on_each_member's_sign": {"agree": 3, "disagree": 0}, "on_each_pair's_order": {"agree": 3, "disagree": 0}, "mean_difference": -0.08, "mean_absolute_difference_as_percent_of_the_mean_size": 1.3, "mean_absolute_difference_in_changes_between_members_as_percent_of_their_mean_size": 3.0}, "PBEsol against r²SCAN": {"on_each_member's_sign": {"agree": 3, "disagree": 0}, "on_each_pair's_order": {"agree": 3, "disagree": 0}, "mean_difference": 0.103, "mean_absolute_difference_as_percent_of_the_mean_size": 1.7, "mean_absolute_difference_in_changes_between_members_as_percent_of_their_mean_size": 4.5}}}, {"quantity": "shift from the substrate's own line, of a surface atom that the species has changed, in eV", "methods_and_checks": ["Plane-wave PAW DFT in VASP 6.6.1, as the difference of total energies with and without a core hole, corrected on a surface for the hole's periodic images. Each functional takes the same structure, which r²SCAN+rVV10 in our DFT code relaxed, mostly from a learned potential's proposal. Each element's binding energies are tied to one measured line, so the functionals' agreement on their size shows little, and it's their changes between members that test them. The runs have a frozen core, and on our test molecules r²SCAN's 2p shifts of Al, Si, P and S were on average 6 to 7% larger than all-electron PySCF's, by up to 0.6 eV, and some metals' were off by as large a share or more. A small shift whose initial- and final-state parts nearly cancel can be off by a larger one. A member with unlike atoms of an element gives the sort that its note names. Unless the quantity names an element, that atom can be of another element from one member to the next, as the one that binds comes first. Outside metals each face has its own zero, its vacuum level, so a change of binding energy between faces includes that of their potentials, and spectra wouldn't show it as it stands. Members can differ in their site and coverage, and their own records have the known errors."], "members": [{"member": "bare β-Si₃N₄(0001)", "note": "2p3/2 of surface Si bonded to 3 N, and to O of the species; the mean of 1 at -0.39 and 2 at 0.44 in r²SCAN; its sort is unchecked against measurements", "r²SCAN": 0.16, "HSE06": 0.19, "PBEsol": 0.15}, {"member": "β-Si₃N₄(0001) with 6.0 Si–H and 6.0 NH per nm²", "note": "2p3/2 of surface Si bonded to H and 2 N, and to O of the species; its sort is unchecked against measurements", "r²SCAN": -0.97, "HSE06": -0.98, "PBEsol": -0.93}, {"member": "β-Si₃N₄(0001) with 6.0 NH₂ and 6.0 NH per nm²", "note": "2p3/2 of surface Si bonded to 3 N, and to O of the species; its sort is unchecked against measurements", "r²SCAN": 0.4, "HSE06": 0.41, "PBEsol": 0.39}], "agreement": {"margin": 0.1, "all methods": {"on_each_member's_sign": {"agree": 3, "disagree": 0}, "on_each_pair's_order": {"agree": 3, "disagree": 0}}, "HSE06 against r²SCAN": {"on_each_member's_sign": {"agree": 3, "disagree": 0}, "on_each_pair's_order": {"agree": 3, "disagree": 0}, "mean_difference": 0.01, "mean_absolute_difference_as_percent_of_the_mean_size": 3.3, "mean_absolute_difference_in_changes_between_members_as_percent_of_their_mean_size": 2.9}, "PBEsol against r²SCAN": {"on_each_member's_sign": {"agree": 3, "disagree": 0}, "on_each_pair's_order": {"agree": 3, "disagree": 0}, "mean_difference": 0.00667, "mean_absolute_difference_as_percent_of_the_mean_size": 3.9, "mean_absolute_difference_in_changes_between_members_as_percent_of_their_mean_size": 3.6}}}]}